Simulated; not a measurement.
{"formula": "La2IrCu2", "space_group": "C2/m", "property": "optical response and colour of a metal", "method": {"name": "r²SCAN", "program": "dft", "known_error": "In our tests on 21 metals, its reflectance near 633 nm missed the measured one by 4 percentage points in the median, but by 19 to 28 in copper, TiN and AuAl₂, and in an earlier test by 38 in VN."}, "notes": ["The spectrum is that of independent particles, without local fields or spin–orbit coupling. The free electrons' damping isn't calculated, but taken as 0.1 eV. The transitions between bands are smeared by 0.1 eV, and their lifetimes, which would smooth peaks and dips, are left out.", "A reflectance is a flat surface's at normal incidence, and the colour is that of its mirror reflection in daylight. They and ε are means over polarisations. The film is free-standing and has that mean ε, and the sunlight is AM1.5G. The sphere is far smaller than the wavelength, and a value for a range is a mean over photon energy.", "r²SCAN puts the filled d bands of Cu too high, so any transitions from them begin too low, in a true metal by some tenths of an eV. r²SCAN misplaces the f levels of La, so the transitions from or to them are unreliable.", "The lowest plasmon is taken as the first energy at which ε₁ rises through zero with an ε₂ under 2, or under 5 if that zero is sharp. The strongest peak of energy loss can lie far higher. Over 8 eV ε₁ often grazes zero, so the plasmon can be many eV wide, and another zero could have counted. Its energy hasn't been tested against measurement."], "values": {"unscreened_plasma_energy_of_free_electrons_eV": 2.67, "least_unscreened_plasma_energy_over_polarisations_eV": 2.38, "polarisation_of_plasmon_and_onset": "in the direction in which the crystal conducts best", "lowest_plasmon_eV": 11.86, "interband_onset_eV": null, "reflectance_percent": {"450 nm": 50, "550 nm": 50, "633 nm": 53, "650 nm": 53}, "permittivity_at_633_nm": {"ε1": 0.01, "ε2": 19}, "interband_ε2": {"0.5 eV": 65, "0.75 eV": 45, "1 eV": 31, "1.25 eV": 26, "1.5 eV": 23, "2 eV": 18, "3 eV": 15, "5 eV": 6.1}, "colour_CIELAB": {"L*": 76, "a*": 1, "b*": 1, "C*": 2}, "sunlight_absorbed_by_an_opaque_piece_percent": 44, "daylight_through_a_10_nm_film_percent": 27, "width_of_hyperbolic_range_eV": 0.0, "absorption_of_a_small_sphere_in_water_um2_per_um3": {"400 to 700 nm": 15, "700 to 1350 nm": 5.7}, "mean_interband_ε2_from_800_to_2500_nm": 35}, "structure": {"cell": {"a": 10.829, "b": 4.092, "c": 11.612, "beta": 117.08}, "sites": [["La", "4i", 0.0663, 0, 0.363], ["La", "4i", 0.2071, 0, 0.1204], ["Ir", "4i", 0.2697, 0, 0.6928], ["Cu", "4i", 0.3804, 0, 0.418], ["Cu", "4i", 0.4925, 0, 0.1077]], "relaxed_in": "r²SCAN", "starting_structure": "a calculated one from the Alexandria database"}, "ground_state": {"method": "r²SCAN", "program": "dft", "energy_above_hull_meV_per_atom": 49, "magnetic_order": "none"}, "notes_on_the_results": {"notes": ["The free electrons' plasma energy is 2.67 eV (3.0 along b, 2.6 at 11° from c and 2.4 at 16° from a). The plasmon is given for light polarised in the direction in which the crystal conducts best. That polarisation's ε₁ first rises through zero at 1.33 eV, but with an ε₂ of 28 that is too damped to count as a plasmon. The lowest zero that is sharp, or has little loss, is the plasmon at 11.86 eV.", "For light polarised in the direction in which the crystal conducts best, the ε₂ of the transitions between bands is already over 1 at 0.3 eV, the lowest energy that is looked at, so no onset is given. A clear window, in which it stays under 1 just above the plasmon, is looked for only where the plasmon lies under 5 eV.", "At 633 nm, by axis, ε is −3.0 + 16i at 55° from c, −0.90 + 24i along b and 4.0 + 16i at 28° from a. Depending on the polarisation, the reflectance runs from 47 to 57%, a contrast of 10 points.", "The absorption of a small sphere of it in water has no strong, clear peak between 0.5 and 5 eV, but rises to 88 μm² per μm³ by 5 eV. The sphere's plasmon needs ε₁ near −3.5 and a small ε₂.", "From 0.90 eV to 3.30 eV, ε₁ is negative for one polarisation and positive for another. But to count as hyperbolic it has to be larger in size than ε₂ in both, and no such range is 0.05 eV wide. Within that stretch it comes nearest at 1.64 eV, where ε is −4.9 + 20i at 56° from c and 4.5 + 19i at 29° from a."]}, "run_times": {"this_property": ["r²SCAN single point with independent-particle optics (10 atoms, 288 k-points, 144-point k-mesh for the optics, 201 bands, k·p interpolation between the k-points): 57 s on 16 vCPUs (AMD EPYC)."]}}